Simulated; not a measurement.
{"formula": "BaGaAlO4", "space_group": "C2", "property": "Seebeck coefficient against doping and temperature", "of": {"carriers": "holes"}, "method": {"name": "Boltzmann equation at a constant relaxation time, on HSE06's bands with spin–orbit coupling, as our own script fitted them to its levels and r²SCAN's", "program": "The DFT code and BoltzTraP2 26.3.1", "known_error": "In our only tests with gaps over 1 eV in r²SCAN, on three oxides and TiCoSb, whose gaps reach 2.2 eV, it fell short of all 14 measured coefficients, typically by a third. Our checks add no k-points between the lines that a note describes, so a value can occasionally be off by several times what they show, above all where many bands cross near an edge, as in a supercell."}, "notes": ["Each mass is that of one parabolic band with as many holes and the same conductivity or Seebeck coefficient.", "The values without an axis are for grains of all orientations side by side. In so low a symmetry the axes are the conductivity's principal ones, which are found anew at each doping and temperature.", "While one sign of carrier conducts, the coefficient depends on how the relaxation time changes with energy, and not on its length. The second set of values has scattering in proportion to the density of states, which in doped crystals missed measurements by more, nearly always falling short, and sometimes had the wrong sign.", "Doping only moves the Fermi level in the static crystal's bands, which is crude at 10²¹ per cm³. Phonon drag and polarons are left out, and whether the crystal can be so doped or so heated isn't calculated.", "The remaining notes are on the crystal's structure and ground state.", "The gap in r²SCAN is typically 20 to 30% too narrow, by our tests."], "caution": "Some of these results are doubtful; see the notes after them.", "structure": {"cell": {"a": 9.173, "b": 5.259, "c": 8.917, "beta": 91.87}, "sites": [["Ba", "4c", 0.008, 0, 0.24], ["Ga", "4c", 0.1656, 0.47, 0.5551], ["Al", "4c", 0.1669, 0.522, 0.9451], ["O", "2a", 0, 0.6476, 0], ["O", "2b", 0, 0.2884, 0.5], ["O", "4c", 0.1657, 0.5815, 0.7507], ["O", "4c", 0.1797, 0.7475, 0.435], ["O", "4c", 0.1829, 0.194, 0.9803]], "relaxed_in": "r²SCAN", "starting_structure": "a calculated one from the Alexandria database"}, "values": {"net_doping_per_cm3": [1e+18, 1e+19, 1e+20, 1e+21], "seebeck_coefficient_microvolt_per_K": {"300 K": [651, 453, 263, 112], "600 K": [758, 560, 363, 176], "900 K": [811, 613, 415, 221]}, "seebeck_coefficient_with_scattering_by_density_of_states_microvolt_per_K": {"300 K": [571, 373, 182, 23], "600 K": [680, 481, 284, 99], "900 K": [743, 544, 347, 154]}, "seebeck_coefficient_by_axis_microvolt_per_K": {"best conducting": {"300 K": [633, 435, 244, 92], "600 K": [739, 541, 344, 160], "900 K": [798, 599, 402, 213]}, "second": {"300 K": [683, 485, 293, 130], "600 K": [776, 578, 381, 187], "900 K": [820, 621, 423, 222]}, "third": {"300 K": [666, 469, 280, 140], "600 K": [783, 585, 388, 200], "900 K": [835, 637, 439, 244]}}, "conductivity_over_relaxation_time_1e18_per_ohm_m_s": {"300 K": [0.0093, 0.092, 0.88, 6.4], "600 K": [0.005, 0.05, 0.49, 4.1], "900 K": [0.0032, 0.032, 0.32, 2.8]}, "conductivity_over_relaxation_time_by_axis_1e18_per_ohm_m_s": {"best conducting": {"300 K": [0.017, 0.17, 1.6, 9.7], "600 K": [0.0078, 0.077, 0.75, 5.9], "900 K": [0.0046, 0.046, 0.45, 4.0]}, "second": {"300 K": [0.0082, 0.082, 0.81, 7.2], "600 K": [0.0055, 0.055, 0.54, 4.8], "900 K": [0.0037, 0.037, 0.37, 3.3]}, "third": {"300 K": [0.0028, 0.028, 0.27, 2.2], "600 K": [0.0018, 0.018, 0.18, 1.6], "900 K": [0.0013, 0.013, 0.13, 1.2]}}, "fermi_level_below_the_valence_band_top_eV": {"300 K": [-0.13, -0.07, -0.01, 0.07], "600 K": [-0.34, -0.22, -0.1, 0.03], "900 K": [-0.58, -0.4, -0.22, -0.04]}, "conductivity_mass_in_electron_masses": {"300 K": [3.0, 3.0, 3.2, 4.4], "600 K": [5.6, 5.6, 5.7, 6.9], "900 K": [8.8, 8.8, 8.9, 9.9]}, "seebeck_mass_in_electron_masses": {"300 K": [3.4, 3.4, 3.5, 4.1], "600 K": [3.9, 3.9, 3.9, 3.9], "900 K": [3.9, 3.9, 3.9, 3.8]}, "highest_power_factor_over_relaxation_time_1e10_W_per_m_K2_s": {"300 K": 8.5, "600 K": 13, "900 K": 14}, "doping_at_that_power_factor_per_cm3": {"300 K": 6e+20, "600 K": 9e+20, "900 K": 1e+21}, "seebeck_coefficient_at_that_power_factor_microvolt_per_K": {"300 K": 143, "600 K": 184, "900 K": 221}, "gap_of_these_bands_eV": 5.35}, "ground_state": {"method": "r²SCAN", "program": "dft", "energy_above_hull_meV_per_atom": 14, "magnetic_order": "none"}, "notes_on_the_results": {"notes": ["The bands are r²SCAN's, corrected by a fit to HSE06's own levels at 41 k-points. Near the edges the fit misses a point that is left out of it by about 1 meV, on average.", "The bands have a gap of 5.35 eV, against a gap of 4.30 eV in r²SCAN with spin–orbit coupling.", "Within 0.3 eV of their top, the valence bands have maxima at Γ (one valley), at the zone-boundary point k = (1, 0, −0.5) (one valley, in one spin–orbit branch, 0.12 eV lower), at the zone-boundary point k = (1, 0, 0) (one valley, in one spin–orbit branch, 0.13 eV lower), at the zone-boundary point k = (0, 0, 0.5) (one valley, 0.19 eV lower) and further off at other points. Here k is in the reciprocal axes of the conventional cell. Valleys with a barrier of under 15 meV between them count as one. Where the coupling parts the spins, a valley that is named for a point may lie beside it. Where two bands cross, the interpolation can make the crossing look like a valley.", "The sums count the calculated bands' states within 1.2 eV of the band edges, with BoltzTraP2's limit on the Fermi function's argument (fd._FD_XMAX) set to 60. For the second set, our script finds the mean squared velocity at each energy in bins of 0.005 meV, on up to eight randomly shifted k-meshes.", "BoltzTraP2 interpolated the bands from 533 k-points that symmetry leaves distinct, and misses further points near the edges by about 1 meV. The crystal's lattice planes lie up to 8.9 Å apart, so each k-point near a band edge was put on a line of 12 across the zone, at right angles to those planes. As a check, the sums were repeated with lines of half as many, and with a Fourier series that is smoother from one line to the next, each time with other random shifts. That changes the given tables of Seebeck coefficients and conductivities by 1% or less, with a coefficient's size taken as at least 86 μV/K and at most 500.", "The highest power factor is sought among the dopings of 10¹⁷ to 10²¹ per cm³ that give the coefficient the carriers' own sign, and leave the Fermi level within 0.5 eV of the gap. At 900 K it is still rising at one of those limits."]}, "run_times": {"this_property": ["r²SCAN+SOC single point with band energies, 4 runs (14 atoms, 50 k-points): from 7 s (bands at 11 k-points) to 44 s (bands at 90 k-points) on 16 vCPUs, summing to 95 s.", "Gaussian-process model of a hybrid's correction to the bands, 3 runs: 1 to 2 s each on 4 vCPUs (AMD EPYC), summing to 4 s.", "HSE06+SOC single point with band energies, 2 runs (14 atoms, 24 k-points, light settings): 4.9 min (bands at 12 k-points) and 5.6 min (bands at 18 k-points) on 16 vCPUs (Intel Xeon).", "r²SCAN+SOC single point with band energies, 3 runs (14 atoms, 50 k-points): from 59 s to 3.1 min (both of those: bands at 127 k-points) on 16 vCPUs (Intel Xeon), summing to 5.2 min.", "BoltzTraP2, band interpolation and Boltzmann transport, 3 runs (14 atoms, 24 bands): from 46 s (533 irreducible k-points) to 51 s (347 irreducible k-points) on 4 vCPUs (AMD EPYC), summing to 2.4 min.", "BoltzTraP2, band interpolation and search for valleys (14 atoms, 24 bands, 157 irreducible k-points): 6 s on 4 vCPUs (AMD EPYC).", "Together these used 4.8 vCPU-hours."]}}